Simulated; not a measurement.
{"formula": "MgSO4", "space_group": "Pnma", "property": "point defect", "of": {"defect": "interstitial Cu"}, "method": {"name": "HSE06 supercell at one k-point, with the atoms held where r²SCAN left them after a search in PBEsol, and corrected for its size", "program": "VASP 6.6.1, with our DFT code for the band gap and the permittivities, and pydefect 0.10.1 for the correction"}, "notes": ["Charges from +3 to −3 were calculated, in a supercell of 96 atoms whose images lie 10.9 Å apart. There, at one mean-value k-point, away from Γ, VASP relaxed 17 defect structures with PBEsol, and then, with r²SCAN, the best at each charge that the defect held. A relaxation stops, often at its first step in the second functional, once it is predicted to gain under 4 meV more in the first or 8 meV in the second, and that gain is counted. One that runs out of steps may have up to 50 meV left. The size correction (after Kumagai and Oba) uses a static permittivity of 6.6 to 9.5 by axis.", "The study in r²SCAN has these doubts. A charge more negative than −1 would be unusual for this defect, and isn't counted. Its last electrons may be trapped on the host's atoms beside it. Whether a charge more negative than −1 is stable isn't known, since that turns on an energy that this method can't give. The hybrid ran only on its structures, so a level beside a charge of −2 isn't settled here either.", "Where Cu has a partly filled d or f shell, its levels are less sure, since its structures and spins come from semilocal functionals, and a hybrid too can misplace such a shell.", "Each charge's spin was chosen at a k-point that splits degenerate levels, and in PBEsol unless another came close there, so a higher one may be the true one. Only its likeliest places were calculated, so a lower one may have been missed. Only the nearest neighbours are listed, so longer bonds may be left out.", "The remaining notes are on the crystal's structure and ground state.", "The gap in r²SCAN is typically 20 to 30% too narrow, by our tests."], "caution": "Some of these results are doubtful; see the notes after them.", "structure": {"cell": {"a": 8.611, "b": 6.66, "c": 4.756}, "sites": [["Mg", "4a", 0, 0, 0], ["S", "4c", 0.1788, 0.25, 0.476], ["O", "4c", 0.1244, 0.25, 0.7728], ["O", "4c", 0.3529, 0.25, 0.4613], ["O", "8d", 0.1249, 0.0674, 0.3367]], "relaxed_in": "r²SCAN", "starting_structure": "a measured one from the Crystallography Open Database"}, "values": {"host_band_gap_eV": 7.84, "stable_charges": [2, 1, -1], "further_charges_may_be_stable": true, "transition_levels": [{"charges": "+2/+1", "above_valence_band_eV": 1.91, "below_conduction_band_eV": 5.93}, {"charges": "+1/-1", "above_valence_band_eV": 5.98, "below_conduction_band_eV": 1.86}]}, "ground_state": {"method": "r²SCAN", "program": "our DFT code", "energy_above_hull_meV_per_atom": 5, "magnetic_order": "none"}, "notes_on_the_results": {"notes": ["VASP then ran HSE06 on seven of the defect's structures and on the perfect cell, with the atoms held. Those are the states that were stable in r²SCAN or might become so, with any other spin that lay lowest in PBEsol but that neither of the two could hold, and the hybrid hasn't tested any other charge. The valence-band top is the perfect cell's highest level, moved by r²SCAN's step from its k-point to the true top, and the gap of 7.8 eV is HSE06's by our DFT code.", "As the Fermi level rises through the gap, the defect's charge seems to go from +2 to +1, then −1, then −2, then −3. (+2/+1) lies 1.91 eV above the valence-band top and 5.93 eV below the conduction-band bottom. (+1/−1) lies 5.98 eV above the valence-band top and 1.86 eV below the conduction-band bottom. It takes more than one electron at once (negative U), and there the charge 0 lies 0.77 eV higher. (−1/−2) isn't settled, and came out 6.76 eV above the valence-band top and 1.09 eV below the conduction-band bottom. (−2/−3) isn't settled, and came out 6.92 eV above the valence-band top and 0.92 eV below the conduction-band bottom.", "Counting from the valence-band top, the study from r²SCAN's energies, in the same gap, has (+2/+1) at 1.95 eV; (+1/−1) at 5.80 eV; (−1/−2) at 6.62 eV; (−2/−3) at 6.87 eV. Not all of that study's levels are settled.", "At a charge of +1, it has 4 O at 2.12 to 2.20 Å. At a charge of +2, with one unpaired electron and 79% of the atoms' spin on one Cu, it has 5 O at 1.99 to 2.29 Å. At a charge of −1, it has 1 O at 1.93 Å and 1 S at 2.09 Å, and one O atom has moved 1.4 Å away from it. At a charge of −2, with one unpaired electron and 45% of the atoms' spin on one Cu, it has 6 O at 2.31 to 2.57 Å and 1 S at 2.49 Å, and 2 Mg atoms have moved 1.0 to 1.3 Å off their sites. At a charge of −3, it has 2 S at 2.58 to 2.97 Å, 4 Mg at 2.59 to 3.15 Å and 9 O at 2.60 to 3.08 Å, and 2 Mg atoms have moved 1.0 to 1.3 Å off their sites.", "At a charge of −2, HSE06 leaves a force of 1.0 eV/Å, net of any in the perfect cell, on an atom, so that state might gain up to some tenths of an eV by relaxing.", "HSE06 often makes so wide a gap too narrow, by a few tenths of an eV or, in the widest, by over 2 eV, so levels may lie further from one edge or both than is given, and one just inside the true gap may be missed.", "The remaining notes are on the crystal's structure and ground state.", "The crystal lies 5 meV per atom above another structure of this formula, a measured one (COD 2300128) in space group Cmcm."], "on_the_method": {"known_error": "This sort of defect wasn't checked systematically, but donors' levels deeper than 0.1 eV were 0.3 eV from measured ones on average, and anion vacancies' 0.5 eV."}}, "run_times": {"this_property": ["Our DFT code, r²SCAN single point (24 atoms, 36 k-points): 7 s on 4 vCPUs (Intel Xeon).", "Our DFT code, HSE06 single point with band energies (24 atoms, 24 k-points, bands at 2 k-points): 49 s on 16 vCPUs (Intel Xeon).", "Our DFT code, r²SCAN single point with band energies (24 atoms, 90 k-points, bands at 4 k-points): 18 s on 4 vCPUs (Intel Xeon).", "Our DFT code, r²SCAN DFPT Γ-point phonons, permittivity and Born charges with their ground state (24 atoms, 36 k-points, further k-points of its own for the field's response): 1.9 min on 4 vCPUs (Intel Xeon 6975P-C).", "pydefect, finite-size charge corrections, 27 runs: 2 to 3 s each on 4 vCPUs (AMD EPYC), summing to 67 s.", "Its runs, timed or not, include those on the perfect crystal, and the semilocal search for the defect's structures."]}}